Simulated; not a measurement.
{"series": "CH2CO* + O* → CHCO* + OH*, on the clean faces of conductors", "what_changes": "the face", "about": "These values are gathered from the members' own records, and the series may have further members that aren't given here. A pair of members is compared in the methods that have both. The methods disagree on it if two put it in opposite orders, each by more than any stated margin, and it's otherwise too close to tell if one is within that margin. Signs are counted likewise. A percentage is null where the mean size is within the margin. Agreement between methods doesn't show that they're right.", "quantities": [{"quantity": "the reaction's energy, in eV", "methods_and_checks": ["Plane-wave PAW DFT. rev-vdW-DF2 made the structures and vibrations, from starts that learned potentials proposed, and r²SCAN+rVV10, optB88-vdW and RPBE are single points on those structures. optB88-vdW is close kin to rev-vdW-DF2, so their agreement shows little, and RPBE has no dispersion, so it binds large fragments too weakly. A star marks what is adsorbed. Each fragment is alone in its cell on a clean face, where a film that grows is crowded and rough. Energies are electronic, with no zero-point energy unless they say so. Against 9 binding energies of H, O and small molecules on Ru, Rh and Ir, derived from measurements, the mean absolute error was 0.33 eV (29% of the mean size) in rev-vdW-DF2, 0.49 (43%) in r²SCAN+rVV10, 0.33 (29%) in optB88-vdW and 0.29 (25%) in RPBE. In rev-vdW-DF2, all of them were too strong. RPBE's error is mostly that of NH₃ and two alkanes, which it binds too weakly or not at all. In rev-vdW-DF2, 7 differences between them of over 0.2 eV (0.61 on average) were 25% off, and 100% had the right sign. So rev-vdW-DF2 missed our pass mark (0.2 eV and 25%, with differences under 50% off and 85% right in sign). Trends between faces are barely tested. No measured case had a halogen, a precursor or a large ligand, or was on Mo or a compound."], "members": [{"member": "Co(0001)", "rev-vdW-DF2": -0.21, "r²SCAN+rVV10": -0.49, "optB88-vdW": -0.15, "RPBE": -0.22}, {"member": "Ir(111)", "rev-vdW-DF2": 0.02, "r²SCAN+rVV10": 0.12, "optB88-vdW": 0.03, "RPBE": -0.15}, {"member": "Mo(110)", "rev-vdW-DF2": 0.54, "r²SCAN+rVV10": 0.52, "optB88-vdW": 0.65, "RPBE": 0.51}, {"member": "Ni(111)", "rev-vdW-DF2": -0.2, "r²SCAN+rVV10": -0.36, "optB88-vdW": -0.14, "RPBE": -0.17}, {"member": "Pt(111)", "rev-vdW-DF2": -0.03, "r²SCAN+rVV10": -0.03, "optB88-vdW": 0.03, "RPBE": -0.03}, {"member": "Rh(111)", "rev-vdW-DF2": 0.12, "r²SCAN+rVV10": 0.15, "optB88-vdW": 0.14, "RPBE": 0.04}, {"member": "Ru(10-11)", "rev-vdW-DF2": 0.36, "r²SCAN+rVV10": 0.27, "optB88-vdW": 0.48, "RPBE": 0.47}, {"member": "Ru(10-15)", "rev-vdW-DF2": 0.04, "r²SCAN+rVV10": 0.03, "optB88-vdW": 0.09, "RPBE": -0.02}, {"member": "W(110)", "rev-vdW-DF2": 0.57, "r²SCAN+rVV10": 0.53, "optB88-vdW": 0.68, "RPBE": 0.53}], "agreement": {"margin": 0.05, "all methods but RPBE": {"on_each_member's_sign": {"agree": 6, "disagree": 0, "too_close_to_tell": 3}, "on_each_pair's_order": {"agree": 30, "disagree": 1, "too_close_to_tell": 5}}, "all methods": {"on_each_member's_sign": {"agree": 5, "disagree": 1, "too_close_to_tell": 3}, "on_each_pair's_order": {"agree": 27, "disagree": 2, "too_close_to_tell": 7}}, "r²SCAN+rVV10 against rev-vdW-DF2": {"on_each_member's_sign": {"agree": 6, "disagree": 0, "too_close_to_tell": 3}, "on_each_pair's_order": {"agree": 31, "disagree": 0, "too_close_to_tell": 5}, "mean_difference": -0.0522, "mean_absolute_difference_as_percent_of_the_mean_size": 34.9, "mean_absolute_difference_in_changes_between_members_as_percent_of_their_mean_size": 37.0}, "optB88-vdW against rev-vdW-DF2": {"on_each_member's_sign": {"agree": 6, "disagree": 0, "too_close_to_tell": 3}, "on_each_pair's_order": {"agree": 31, "disagree": 0, "too_close_to_tell": 5}, "mean_difference": 0.0667, "mean_absolute_difference_as_percent_of_the_mean_size": 28.7, "mean_absolute_difference_in_changes_between_members_as_percent_of_their_mean_size": 13.3}, "RPBE against rev-vdW-DF2": {"on_each_member's_sign": {"agree": 5, "disagree": 0, "too_close_to_tell": 4}, "on_each_pair's_order": {"agree": 29, "disagree": 0, "too_close_to_tell": 7}, "mean_difference": -0.0278, "mean_absolute_difference_as_percent_of_the_mean_size": 25.4, "mean_absolute_difference_in_changes_between_members_as_percent_of_their_mean_size": 25.7}}}, {"quantity": "the barrier, as the rise from the reactants to the highest of them, the top and the products, in eV", "methods_and_checks": ["Plane-wave PAW DFT. rev-vdW-DF2 made the structures and vibrations, from starts that learned potentials proposed, and r²SCAN+rVV10, optB88-vdW and RPBE are single points on those structures. optB88-vdW is close kin to rev-vdW-DF2, so their agreement shows little, and RPBE has no dispersion, so it binds large fragments too weakly. A star marks what is adsorbed. Each fragment is alone in its cell on a clean face, where a film that grows is crowded and rough. Energies are electronic, with no zero-point energy unless they say so. Against 15 barriers of small molecules on Ru, Rh, Ir and NiAl, derived from measurements (three are those of functionals that match molecular beams, one of them RPBE), the mean absolute error was 0.41 eV (46% of the mean size) in rev-vdW-DF2, 0.50 (55%) in r²SCAN+rVV10, 0.35 (39%) in optB88-vdW and 0.16 (18%) in RPBE. On average rev-vdW-DF2 put the 7 from the gas 0.56 eV (77%) too low, the 5 splittings on the surface 0.29 eV (31%) too low and the 3 recombinations 0.28 eV (22%) too high. In rev-vdW-DF2, 29 differences between them of over 0.2 eV (0.87 on average) were 58% off, and 86% had the right sign. So rev-vdW-DF2 missed our pass mark (0.2 eV and 25%, with differences under 50% off and 85% right in sign). RPBE met it. Trends between faces are barely tested. No measured case had a halogen, a precursor or a large ligand, or was on Mo or a silicide."], "members": [{"member": "Co(0001)", "rev-vdW-DF2": 1.04, "r²SCAN+rVV10": 0.97, "optB88-vdW": 1.11, "RPBE": 1.02}, {"member": "Ir(111)", "rev-vdW-DF2": 1.22, "r²SCAN+rVV10": 1.44, "optB88-vdW": 1.21, "RPBE": 1.08}, {"member": "Mo(110)", "rev-vdW-DF2": 1.46, "r²SCAN+rVV10": 1.52, "optB88-vdW": 1.62, "RPBE": 1.47}, {"member": "Ni(111)", "rev-vdW-DF2": 1.04, "r²SCAN+rVV10": 0.98, "optB88-vdW": 1.1, "RPBE": 1.07}, {"member": "Pt(111)", "rev-vdW-DF2": 1.23, "r²SCAN+rVV10": 1.36, "optB88-vdW": 1.29, "RPBE": 1.28}, {"member": "Rh(111)", "rev-vdW-DF2": 1.38, "r²SCAN+rVV10": 1.51, "optB88-vdW": 1.45, "RPBE": 1.32}, {"member": "Ru(10-11)", "rev-vdW-DF2": 1.44, "r²SCAN+rVV10": 1.52, "optB88-vdW": 1.51, "RPBE": 1.42}, {"member": "Ru(10-15)", "r²SCAN+rVV10": 1.83, "optB88-vdW": 1.7, "RPBE": 1.75}, {"member": "W(110)", "rev-vdW-DF2": 1.55, "r²SCAN+rVV10": 1.61, "optB88-vdW": 1.7, "RPBE": 1.54}]}]}